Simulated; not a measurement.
{"series": "ZrO2 with 2 X on cation sites, in a cell of 32 formula units, with the dopants filling adjacent cation planes in turn, normal to the polar phase's b axis, stress-free", "what_changes": "the element X", "about": "These values are gathered from the members' own records, and the series may have further members that aren't given here. A pair of members is compared in the methods that have both. The methods disagree on it if two put it in opposite orders, each by more than any stated margin, and it's otherwise too close to tell if one is within that margin. Signs are counted likewise. A percentage is null where the mean size is within the margin. Agreement between methods doesn't show that they're right.", "quantities": [{"quantity": "the monoclinic (P2₁/c) phase's energy over the polar phase's, in meV per formula unit", "methods_and_checks": ["DFT, from structures that the learned potential PET-MAD proposed. Each semilocal functional has its own relaxations, and any other method is a single point on those of r²SCAN+rVV10. The nearest checks against measurements follow, for r²SCAN+rVV10. The tetragonal phase's energy over the monoclinic's at 0 K, against the heats of that change in hot HfO2 and ZrO2: 28% too high on 2 values (mark 30%); the change is 98% off. This missed our marks. Whether the dopants with which one lab found a high remanent polarisation (Y, La, Sr, Ba, Nd, Sm and Er) favour polar over monoclinic HfO2, at 6.25%, more than those with a low one (Al, Ga, In, Mg, Co and Ni): 42 of 42 pairs go the right way. This met our marks. The order within either group wasn't tested. Which way HfO2's phases move with more Y, Sr, Ba, Mg or Ce, against experiment: 5 of 6 go the right way. This met our marks. The wrong one is Mg's."], "members": [{"member": "Si", "note": "Its own record lists a doubt. The cell that is listed as the monoclinic phase is strongly distorted, and lies 26% of the way to the tetragonal phase.", "r²SCAN": -52.9, "PBEsol": -56.7, "LDA": -44.9, "HSE06": -66.3}, {"member": "Ge", "r²SCAN+rVV10": -27.7, "r²SCAN": -42.5, "PBEsol": -45.4, "LDA": -32.9, "HSE06": -55.8}, {"member": "Ce", "r²SCAN+rVV10": -21.4, "r²SCAN": -37.3, "PBEsol": -40.0, "LDA": -26.1, "HSE06": -49.1}]}, {"quantity": "the tetragonal (P4₂/nmc) phase's energy over the polar phase's, in meV per formula unit", "methods_and_checks": ["DFT, from structures that the learned potential PET-MAD proposed. Each semilocal functional has its own relaxations, and any other method is a single point on those of r²SCAN+rVV10. The nearest checks against measurements follow, for r²SCAN+rVV10. The tetragonal phase's energy over the monoclinic's at 0 K, against the heats of that change in hot HfO2 and ZrO2: 28% too high on 2 values (mark 30%); the change is 98% off. This missed our marks. Whether the dopants with which one lab found a high remanent polarisation (Y, La, Sr, Ba, Nd, Sm and Er) favour polar over monoclinic HfO2, at 6.25%, more than those with a low one (Al, Ga, In, Mg, Co and Ni): 42 of 42 pairs go the right way. This met our marks. The order within either group wasn't tested. Which way HfO2's phases move with more Y, Sr, Ba, Mg or Ce, against experiment: 5 of 6 go the right way. This met our marks. The wrong one is Mg's."], "members": [{"member": "Si", "r²SCAN+rVV10": -89.1, "r²SCAN": -81.0, "PBEsol": -78.4, "LDA": -101.1, "HSE06": -77.4}, {"member": "Ge", "r²SCAN+rVV10": -44.7, "r²SCAN": -37.2, "PBEsol": -39.7, "LDA": -62.0, "HSE06": -34.9}, {"member": "Ce", "r²SCAN+rVV10": 17.8, "r²SCAN": 22.3, "PBEsol": 15.5, "LDA": -2.2, "HSE06": 23.4}], "agreement": {"margin": 2.0, "all methods": {"on_each_member's_sign": {"agree": 2, "disagree": 1}, "on_each_pair's_order": {"agree": 3, "disagree": 0}}, "r²SCAN against r²SCAN+rVV10": {"on_each_member's_sign": {"agree": 3, "disagree": 0}, "on_each_pair's_order": {"agree": 3, "disagree": 0}, "mean_difference": 6.7, "mean_absolute_difference_as_percent_of_the_mean_size": 13.3, "mean_absolute_difference_in_changes_between_members_as_percent_of_their_mean_size": 3.4}, "PBEsol against r²SCAN+rVV10": {"on_each_member's_sign": {"agree": 3, "disagree": 0}, "on_each_pair's_order": {"agree": 3, "disagree": 0}, "mean_difference": 4.47, "mean_absolute_difference_as_percent_of_the_mean_size": 11.9, "mean_absolute_difference_in_changes_between_members_as_percent_of_their_mean_size": 12.2}, "LDA against r²SCAN+rVV10": {"on_each_member's_sign": {"agree": 2, "disagree": 1}, "on_each_pair's_order": {"agree": 3, "disagree": 0}, "mean_difference": -16.4, "mean_absolute_difference_as_percent_of_the_mean_size": 32.5, "mean_absolute_difference_in_changes_between_members_as_percent_of_their_mean_size": 7.5}, "HSE06 against r²SCAN+rVV10": {"on_each_member's_sign": {"agree": 3, "disagree": 0}, "on_each_pair's_order": {"agree": 3, "disagree": 0}, "mean_difference": 9.03, "mean_absolute_difference_as_percent_of_the_mean_size": 17.9, "mean_absolute_difference_in_changes_between_members_as_percent_of_their_mean_size": 5.7}}}, {"quantity": "the polar phase's gap, in eV", "methods_and_checks": ["DFT, from structures that the learned potential PET-MAD proposed. Each semilocal functional has its own relaxations, and any other method is a single point on those of r²SCAN+rVV10. The gap counts a defect's level. The nearest checks against measurements follow. The HSE06 gap, against a film of Hf0.5Zr0.5O2: 6% too high on 1 value (mark 10%). This met our marks."], "members": [{"member": "Si", "r²SCAN+rVV10": 4.29, "r²SCAN": 4.31, "PBEsol": 3.77, "LDA": 3.78, "HSE06": 5.42}, {"member": "Ge", "r²SCAN+rVV10": 4.42, "r²SCAN": 4.43, "PBEsol": 3.86, "LDA": 3.88, "HSE06": 5.55}, {"member": "Ce", "r²SCAN+rVV10": 2.4, "r²SCAN": 2.36, "PBEsol": 2.12, "LDA": 2.18, "HSE06": 4.0}], "agreement": {"margin": 0.03, "all methods": {"on_each_member's_sign": {"agree": 3, "disagree": 0}, "on_each_pair's_order": {"agree": 3, "disagree": 0}}, "r²SCAN against r²SCAN+rVV10": {"on_each_member's_sign": {"agree": 3, "disagree": 0}, "on_each_pair's_order": {"agree": 3, "disagree": 0}, "mean_difference": -0.00333, "mean_absolute_difference_as_percent_of_the_mean_size": 0.6, "mean_absolute_difference_in_changes_between_members_as_percent_of_their_mean_size": 3.0}, "PBEsol against r²SCAN+rVV10": {"on_each_member's_sign": {"agree": 3, "disagree": 0}, "on_each_pair's_order": {"agree": 3, "disagree": 0}, "mean_difference": -0.453, "mean_absolute_difference_as_percent_of_the_mean_size": 12.2, "mean_absolute_difference_in_changes_between_members_as_percent_of_their_mean_size": 13.9}, "LDA against r²SCAN+rVV10": {"on_each_member's_sign": {"agree": 3, "disagree": 0}, "on_each_pair's_order": {"agree": 3, "disagree": 0}, "mean_difference": -0.423, "mean_absolute_difference_as_percent_of_the_mean_size": 11.4, "mean_absolute_difference_in_changes_between_members_as_percent_of_their_mean_size": 15.8}, "HSE06 against r²SCAN+rVV10": {"on_each_member's_sign": {"agree": 3, "disagree": 0}, "on_each_pair's_order": {"agree": 3, "disagree": 0}, "mean_difference": 1.29, "mean_absolute_difference_as_percent_of_the_mean_size": 34.7, "mean_absolute_difference_in_changes_between_members_as_percent_of_their_mean_size": 23.3}}}, {"quantity": "the barrier to uniform reversal by the tetragonal structure, in meV per formula unit", "methods_and_checks": ["DFT, from structures that the learned potential PET-MAD proposed. Each semilocal functional has its own relaxations, and any other method is a single point on those of r²SCAN+rVV10. A barrier is its top over the starting state, so it leaves out the larger climb from any lower structure on the way. Barriers have no measured values. The nearest checks against measurements follow, for r²SCAN+rVV10. The steepest slope of a uniform reversal's energy against its polarisation, on the route where it's least, against the coercive fields along c of (111) HfO2 films with Ce, Y or Zr: 7.7 times as large on 5 values (mark 50%). This missed our marks. Films switch by nuclei and moving walls."], "members": [{"member": "Si", "note": "No value, as the reversed state relaxed to a structure nearer to the tetragonal phase."}, {"member": "Ge", "note": "Its own record lists a doubt. In r²SCAN+rVV10 the band by the tetragonal structure passes through a structure 45 meV per formula unit below both polar states. The barrier that is given counts from the start, and the climb out of that structure is larger.", "r²SCAN+rVV10": 2.1, "r²SCAN": 1.1, "PBEsol": 4.4, "LDA": 3.9, "HSE06": 1.7}, {"member": "Ce", "r²SCAN+rVV10": 34.0, "r²SCAN": 33.1, "PBEsol": 32.3, "LDA": 29.1, "HSE06": 32.6}], "agreement": {"margin": 2.0, "all methods": {"on_each_member's_sign": {"agree": 1, "disagree": 0, "too_close_to_tell": 1}, "on_each_pair's_order": {"agree": 1, "disagree": 0}}, "r²SCAN against r²SCAN+rVV10": {"on_each_member's_sign": {"agree": 1, "disagree": 0, "too_close_to_tell": 1}, "on_each_pair's_order": {"agree": 1, "disagree": 0}, "mean_difference": -0.95, "mean_absolute_difference_as_percent_of_the_mean_size": 5.3, "mean_absolute_difference_in_changes_between_members_as_percent_of_their_mean_size": 0.3}, "PBEsol against r²SCAN+rVV10": {"on_each_member's_sign": {"agree": 2, "disagree": 0}, "on_each_pair's_order": {"agree": 1, "disagree": 0}, "mean_difference": 0.3, "mean_absolute_difference_as_percent_of_the_mean_size": 11.1, "mean_absolute_difference_in_changes_between_members_as_percent_of_their_mean_size": 12.5}, "LDA against r²SCAN+rVV10": {"on_each_member's_sign": {"agree": 2, "disagree": 0}, "on_each_pair's_order": {"agree": 1, "disagree": 0}, "mean_difference": -1.55, "mean_absolute_difference_as_percent_of_the_mean_size": 18.6, "mean_absolute_difference_in_changes_between_members_as_percent_of_their_mean_size": 21.0}, "HSE06 against r²SCAN+rVV10": {"on_each_member's_sign": {"agree": 1, "disagree": 0, "too_close_to_tell": 1}, "on_each_pair's_order": {"agree": 1, "disagree": 0}, "mean_difference": -0.9, "mean_absolute_difference_as_percent_of_the_mean_size": 5.0, "mean_absolute_difference_in_changes_between_members_as_percent_of_their_mean_size": 3.1}}}, {"quantity": "the barrier to uniform reversal across the cation planes, in meV per formula unit", "methods_and_checks": ["DFT, from structures that the learned potential PET-MAD proposed. Each semilocal functional has its own relaxations, and any other method is a single point on those of r²SCAN+rVV10. A barrier is its top over the starting state, so it leaves out the larger climb from any lower structure on the way. Barriers have no measured values. The nearest checks against measurements follow, for r²SCAN+rVV10. The steepest slope of a uniform reversal's energy against its polarisation, on the route where it's least, against the coercive fields along c of (111) HfO2 films with Ce, Y or Zr: 7.7 times as large on 5 values (mark 50%). This missed our marks. Films switch by nuclei and moving walls."], "members": [{"member": "Si", "r²SCAN+rVV10": 184.3, "r²SCAN": 194.6, "PBEsol": 186.4, "LDA": 186.5, "HSE06": 215.7}, {"member": "Ge", "r²SCAN+rVV10": 180.3, "r²SCAN": 197.1, "PBEsol": 178.1, "LDA": 173.1, "HSE06": 221.0}, {"member": "Ce", "r²SCAN+rVV10": 131.2, "r²SCAN": 144.5, "PBEsol": 137.2, "LDA": 133.8, "HSE06": 165.3}], "agreement": {"margin": 2.0, "all methods": {"on_each_member's_sign": {"agree": 3, "disagree": 0}, "on_each_pair's_order": {"agree": 2, "disagree": 1}}, "r²SCAN against r²SCAN+rVV10": {"on_each_member's_sign": {"agree": 3, "disagree": 0}, "on_each_pair's_order": {"agree": 2, "disagree": 1}, "mean_difference": 13.5, "mean_absolute_difference_as_percent_of_the_mean_size": 8.1, "mean_absolute_difference_in_changes_between_members_as_percent_of_their_mean_size": 12.2}, "PBEsol against r²SCAN+rVV10": {"on_each_member's_sign": {"agree": 3, "disagree": 0}, "on_each_pair's_order": {"agree": 3, "disagree": 0}, "mean_difference": 1.97, "mean_absolute_difference_as_percent_of_the_mean_size": 2.1, "mean_absolute_difference_in_changes_between_members_as_percent_of_their_mean_size": 15.4}, "LDA against r²SCAN+rVV10": {"on_each_member's_sign": {"agree": 3, "disagree": 0}, "on_each_pair's_order": {"agree": 3, "disagree": 0}, "mean_difference": -0.8, "mean_absolute_difference_as_percent_of_the_mean_size": 2.4, "mean_absolute_difference_in_changes_between_members_as_percent_of_their_mean_size": 18.5}, "HSE06 against r²SCAN+rVV10": {"on_each_member's_sign": {"agree": 3, "disagree": 0}, "on_each_pair's_order": {"agree": 2, "disagree": 1}, "mean_difference": 35.4, "mean_absolute_difference_as_percent_of_the_mean_size": 21.4, "mean_absolute_difference_in_changes_between_members_as_percent_of_their_mean_size": 17.5}}}, {"quantity": "the barrier on the lowest free path found, in meV per formula unit", "methods_and_checks": ["DFT, from structures that the learned potential PET-MAD proposed. Each semilocal functional has its own relaxations, and any other method is a single point on those of r²SCAN+rVV10. A barrier is its top over the starting state, so it leaves out the larger climb from any lower structure on the way. On a free path the rows of atoms needn't reverse in step, so its barrier depends on the cell's size. The main method is r²SCAN+rVV10. The other methods have only the saddle that is highest in the main one. Barriers have no measured values. The nearest checks against measurements follow, for r²SCAN+rVV10. The steepest slope of a uniform reversal's energy against its polarisation, on the route where it's least, against the coercive fields along c of (111) HfO2 films with Ce, Y or Zr: 7.7 times as large on 5 values (mark 50%). This missed our marks. Films switch by nuclei and moving walls."], "members": [{"member": "Si", "note": "Not every route had a reversed state to search towards.", "r²SCAN+rVV10": 48.8, "r²SCAN": 50.7, "PBEsol": 42.5, "LDA": 43.1, "HSE06": 53.8}, {"member": "Ge", "note": "Its own record lists a doubt. In PET-MAD the free path passes through a structure 35 meV per formula unit below both polar states. The barrier that is given counts from the start, and the climb out of that structure is larger. The structure found as the free path's top lies no higher than an end of its path in r²SCAN (0.0 meV per formula unit) and HSE06 (-0.3 meV per formula unit), so it's no top there, and isn't given as a barrier.", "r²SCAN+rVV10": 0.2, "PBEsol": 1.1, "LDA": 1.0}, {"member": "Ce", "note": "Its rows are in step at its top.", "r²SCAN+rVV10": 31.6, "r²SCAN": 31.4, "PBEsol": 29.5, "LDA": 24.1, "HSE06": 30.9}], "agreement": {"margin": 2.0, "all methods": {"on_each_member's_sign": {"agree": 2, "disagree": 0, "too_close_to_tell": 1}, "on_each_pair's_order": {"agree": 3, "disagree": 0}}, "PBEsol against r²SCAN+rVV10": {"on_each_member's_sign": {"agree": 2, "disagree": 0, "too_close_to_tell": 1}, "on_each_pair's_order": {"agree": 3, "disagree": 0}, "mean_difference": -2.5, "mean_absolute_difference_as_percent_of_the_mean_size": 11.5, "mean_absolute_difference_in_changes_between_members_as_percent_of_their_mean_size": 14.8}, "LDA against r²SCAN+rVV10": {"on_each_member's_sign": {"agree": 2, "disagree": 0, "too_close_to_tell": 1}, "on_each_pair's_order": {"agree": 3, "disagree": 0}, "mean_difference": -4.13, "mean_absolute_difference_as_percent_of_the_mean_size": 17.4, "mean_absolute_difference_in_changes_between_members_as_percent_of_their_mean_size": 17.1}, "r²SCAN against r²SCAN+rVV10": {"on_each_member's_sign": {"agree": 2, "disagree": 0}, "on_each_pair's_order": {"agree": 1, "disagree": 0}, "mean_difference": 0.85, "mean_absolute_difference_as_percent_of_the_mean_size": 2.6, "mean_absolute_difference_in_changes_between_members_as_percent_of_their_mean_size": 12.2}, "HSE06 against r²SCAN+rVV10": {"on_each_member's_sign": {"agree": 2, "disagree": 0}, "on_each_pair's_order": {"agree": 1, "disagree": 0}, "mean_difference": 2.15, "mean_absolute_difference_as_percent_of_the_mean_size": 7.1, "mean_absolute_difference_in_changes_between_members_as_percent_of_their_mean_size": 33.1}}}, {"quantity": "the polarisation that reverses by the tetragonal structure, in μC/cm²", "methods_and_checks": ["DFT, from structures that the learned potential PET-MAD proposed. Each semilocal functional has its own relaxations, and any other method is a single point on those of r²SCAN+rVV10. The nearest checks against measurements follow, for r²SCAN+rVV10. The polarisation by the tetragonal route, against spontaneous ones inferred from Y-doped HfO2 films: 12% off on 3 values (mark 20%). This met our marks. That polarisation, against √3 times the remanent one of (111) HfO2 films with Ce, Y or Zr: 2.1 times as large on 5 values (mark 20%); the changes are 46% off; 2 of 2 go the right way. This missed our marks. A remanent value counts only the part of a film that is polar and switches."], "members": [{"member": "Si", "note": "No value, as the reversed state relaxed to a structure nearer to the tetragonal phase."}, {"member": "Ge", "r²SCAN+rVV10": 42.1, "r²SCAN": 39.3, "PBEsol": 44.2, "LDA": 46.4}, {"member": "Ce", "r²SCAN+rVV10": 51.3, "r²SCAN": 49.1, "PBEsol": 51.7, "LDA": 53.5}], "agreement": {"margin": 0.3, "all methods": {"on_each_member's_sign": {"agree": 2, "disagree": 0}, "on_each_pair's_order": {"agree": 1, "disagree": 0}}, "r²SCAN against r²SCAN+rVV10": {"on_each_member's_sign": {"agree": 2, "disagree": 0}, "on_each_pair's_order": {"agree": 1, "disagree": 0}, "mean_difference": -2.5, "mean_absolute_difference_as_percent_of_the_mean_size": 5.4, "mean_absolute_difference_in_changes_between_members_as_percent_of_their_mean_size": 6.5}, "PBEsol against r²SCAN+rVV10": {"on_each_member's_sign": {"agree": 2, "disagree": 0}, "on_each_pair's_order": {"agree": 1, "disagree": 0}, "mean_difference": 1.25, "mean_absolute_difference_as_percent_of_the_mean_size": 2.7, "mean_absolute_difference_in_changes_between_members_as_percent_of_their_mean_size": 18.5}, "LDA against r²SCAN+rVV10": {"on_each_member's_sign": {"agree": 2, "disagree": 0}, "on_each_pair's_order": {"agree": 1, "disagree": 0}, "mean_difference": 3.25, "mean_absolute_difference_as_percent_of_the_mean_size": 7.0, "mean_absolute_difference_in_changes_between_members_as_percent_of_their_mean_size": 22.8}}}, {"quantity": "the polarisation that reverses across the cation planes, in μC/cm²", "methods_and_checks": ["DFT, from structures that the learned potential PET-MAD proposed. Each semilocal functional has its own relaxations, and any other method is a single point on those of r²SCAN+rVV10. The nearest checks against measurements follow, for r²SCAN+rVV10. The polarisation by the tetragonal route, against spontaneous ones inferred from Y-doped HfO2 films: 12% off on 3 values (mark 20%). This met our marks. That polarisation, against √3 times the remanent one of (111) HfO2 films with Ce, Y or Zr: 2.1 times as large on 5 values (mark 20%); the changes are 46% off; 2 of 2 go the right way. This missed our marks. A remanent value counts only the part of a film that is polar and switches."], "members": [{"member": "Si", "r²SCAN+rVV10": 80.3, "r²SCAN": 81.9, "PBEsol": 79.6, "LDA": 79.3}, {"member": "Ge", "r²SCAN+rVV10": 75.9, "r²SCAN": 77.5, "PBEsol": 75.0, "LDA": 74.9}, {"member": "Ce", "r²SCAN+rVV10": 67.8, "r²SCAN": 69.3, "PBEsol": 67.9, "LDA": 67.9}], "agreement": {"margin": 0.3, "all methods": {"on_each_member's_sign": {"agree": 3, "disagree": 0}, "on_each_pair's_order": {"agree": 3, "disagree": 0}}, "r²SCAN against r²SCAN+rVV10": {"on_each_member's_sign": {"agree": 3, "disagree": 0}, "on_each_pair's_order": {"agree": 3, "disagree": 0}, "mean_difference": 1.57, "mean_absolute_difference_as_percent_of_the_mean_size": 2.1, "mean_absolute_difference_in_changes_between_members_as_percent_of_their_mean_size": 0.8}, "PBEsol against r²SCAN+rVV10": {"on_each_member's_sign": {"agree": 3, "disagree": 0}, "on_each_pair's_order": {"agree": 3, "disagree": 0}, "mean_difference": -0.5, "mean_absolute_difference_as_percent_of_the_mean_size": 0.8, "mean_absolute_difference_in_changes_between_members_as_percent_of_their_mean_size": 8.0}, "LDA against r²SCAN+rVV10": {"on_each_member's_sign": {"agree": 3, "disagree": 0}, "on_each_pair's_order": {"agree": 3, "disagree": 0}, "mean_difference": -0.633, "mean_absolute_difference_as_percent_of_the_mean_size": 0.9, "mean_absolute_difference_in_changes_between_members_as_percent_of_their_mean_size": 8.8}}}]}